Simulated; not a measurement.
{"property": "core-level binding energies and their shifts (XPS)", "surface": "bare monoclinic HfO₂(001)", "species": "The face's own top atoms, with nothing added.", "structure_from": "r²SCAN+rVV10 in our DFT code relaxed it.", "series": ["Core levels of bare HfO₂, changing its form and face", "Core levels of monoclinic HfO₂(001), changing how the surface is ended"], "slab": "The slab was cut from the bulk crystal, with 4 trilayers, of which the lowest is held. Its back is bare and relaxed. Here its cell has 64 O and 32 Hf in all, on 1.06 nm². The clean face is metastable, as a rearranged form of a slab of 96 atoms lies about 0.4 eV lower in r²SCAN+rVV10.", "definition": "A binding energy is the energy that takes one electron out of that atom's core shell, with the other electrons relaxed and the nuclei held, as in the main line of an X-ray photoelectron spectrum (XPS). It counts from the clean face's vacuum level, with the substrate's own lines held where they are on the clean face, as spectra are aligned in practice. A measured spectrum counts from the sample's Fermi level, and so lies several eV lower, so it's the distances between the lines here, the substrate's included, that compare with one. A shift is this line less the other, so that a positive one is a higher binding energy. Its initial-state part is the change in the depth of the shell's Kohn–Sham level without a hole, and its final-state part is the rest, which is negative where the hole is better screened. Satellites, multiplets and vibrations are left out.", "method": "Plane-wave PAW DFT in VASP 6.6.1, in r²SCAN, HSE06 and PBEsol, all on that one structure, with a cutoff of 450 eV, real-space projectors, Gaussian smearing of 0.05 eV, the Γ point, and the Coulomb kernel cut off across the vacuum. The PAW files are O and Hf_sv_GW. Each energy is the difference of two self-consistent total energies, with and without the hole (ΔSCF). The hole is spherical and has no spin, and the rest of the core is frozen. The runs have no spin. The electron leaves the slab. Our own classical correction turns the thin slab, with a hole in every cell, into a thick solid with one hole. It treats the hole as a charge in a layered dielectric (after Komsa and Pasquarello, Phys. Rev. Lett. 110, 095505, 2013), whose permittivity is the slab's own answer to a field in r²SCAN. With a hole the bands' fillings are held, with few or no empty bands, so VASP's warnings of too few bands and of their order are expected. The energy is minimised until a step gains under 3 meV, or for at most 16 steps (twice, if those still gain over 30), in PBEsol from the ground state's orbitals, and then in each other functional from the last one's. That aims at the state which grows out of the ground state, though where the hole pulls an empty level down, electrons can drift into it. Charges are Bader's, from critic2, and count the hole's own. They're only a rough guide to a shift, since a hole makes its atom's basin swell, and the border between two atoms of one element moves easily. A bond here is a distance within about 0.4 Å of the sum of two covalent radii.", "scale": "The calculation gives only differences, so each functional is made to match one measured line of each element, which no shift depends on: O 1s at 539.9 eV in H2O gas (as given by Ozaki et al., 2016); Hf 4f7/2 at 14.2 eV from the Fermi level in hafnium (as given by the X-Ray Data Booklet), with HSE06 made to match r²SCAN on HfCl4 gas instead. ", "known_errors": "Our lab check was on OH, water and small molecules on oxides, half of them on TiO₂. r²SCAN missed 14 measured shifts between two lines of one element in one sample by 0.30 eV on average, or 11% of their mean size (HSE06 by 0.31 eV and PBEsol by 0.29 eV), and by 1.1 at most, and had the right sign in 14 of the 14 of 0.2 eV or more. It missed 4 distances between lines of unlike elements by 0.34 eV on average, or 0.16% (HSE06 by 0.26 eV and PBEsol by 0.53 eV), and by 0.5 at most. That met our own marks. It had no case like this one, with such a species on this sort of substrate, so these values' errors may be larger. A transition metal's own line in a compound is less sure: r²SCAN missed 6 measured shifts of Ti, Cr, Fe and Co between gases by 0.45 eV on average, or 18% (HSE06 by 0.30 eV). The scale of Hf is set in a metallic crystal, and carries over to other materials less well. On such scales r²SCAN's binding energies of gases were off from measurements by -0.1 to +0.1 eV for Sn, -1.2 to -0.3 eV for Ti, -1.1 to -0.3 eV for Cr, +0.3 to +0.4 eV for Fe and +0.2 to +0.9 eV for Co (at most 0.3%), and no other element was tested. A distance between such a line and another element's has that error too, and shifts between like compounds should be surer. On the molecules by which we chose the PAW files, r²SCAN's shifts differed on average from those of all-electron PySCF, whose whole core relaxes, by 0.03 eV for O (2%; 8 molecules; 0.05 eV in the final-state part alone) and 0.04 eV for Hf (2%; 3 molecules; 0.25 eV in the final-state part alone). In tests on a few insulators and semiconductors, a line moved by 0.03 eV on average and 0.16 at most with the holes twice as far apart, at the same coverage (21 holes, in PBEsol); by 0.03 eV on average and 0.10 at most with a thicker slab (9 holes, in PBEsol); by 0.01 eV on average and 0.08 at most with a finer k-mesh (15 holes, in PBEsol); by 0.03 eV on average and 0.13 at most with a cutoff of 600 eV and exact projectors (9 holes, in r²SCAN). Between our thin slabs of one compound, the distance of the substrate's own lines from each other varies by up to about 0.4 eV (0.7 in SrTiO₃). A line also depends on its structure: bonds 0.02 Å shorter moved one molecule's Hf 4f by 0.22 eV.", "substrate": {"about": "Its own lines are of a hole on one atom near the clean slab's middle, which is only 5 Å under its outermost atoms, moved by their initial-state shifts to the mean of that element's atoms there.", "binding_energy_eV": {"Hf 4f7/2": {"r²SCAN": 22.11, "HSE06": 22.1, "PBEsol": 21.76}, "O 1s": {"r²SCAN": 536.05, "HSE06": 536.04, "PBEsol": 536.18}}, "standard_deviation_of_those_atoms'_levels_in_r²SCAN_eV": {"Hf": 0.02, "O": 0.19}, "electronic_permittivity_in_the_slab's_middle_in_r²SCAN": 4.2}, "lines": [{"line": "O 1s", "atom": "O1", "which_is": "O bonded to 2 Hf", "atoms_like_it_with_itself": 8, "bond_lengths_ang": {"Hf": [1.99, 2.08]}, "height_over_the_clean_face's_outermost_heavy_atom_ang": -0.3, "binding_energy_eV": {"r²SCAN": 535.15, "HSE06": 535.1, "PBEsol": 535.28}, "shifts": [{"from": "the substrate's own line", "eV": {"r²SCAN": -0.9, "HSE06": -0.94, "PBEsol": -0.9}, "initial-state_part_in_r²SCAN_eV": -0.88, "final-state_part_in_r²SCAN_eV": -0.02}], "in_r²SCAN": {"bader_charge_without_and_with_the_hole_e": [-1.28, -0.76], "correction_for_the_hole's_images_already_included_eV": 2.88}}, {"line": "Hf 4f7/2", "atom": "Hf2", "which_is": "Hf bonded to 5 O", "atoms_like_it_with_itself": 4, "bond_lengths_ang": {"O": [1.95, 1.98, 2.06, 2.08, 2.26]}, "height_over_the_clean_face's_outermost_heavy_atom_ang": -0.9, "binding_energy_eV": {"r²SCAN": 22.14, "HSE06": 22.15, "PBEsol": 21.82}, "shifts": [{"from": "the substrate's own line", "eV": {"r²SCAN": 0.03, "HSE06": 0.05, "PBEsol": 0.06}, "initial-state_part_in_r²SCAN_eV": -0.18, "final-state_part_in_r²SCAN_eV": 0.21}], "in_r²SCAN": {"bader_charge_without_and_with_the_hole_e": [2.57, 2.7], "correction_for_the_hole's_images_already_included_eV": 2.81}}, {"line": "Hf 4f7/2", "atom": "Hf3", "which_is": "Hf bonded to 6 O", "atoms_like_it_with_itself": 4, "bond_lengths_ang": {"O": [1.99, 2.01, 2.05, 2.11, 2.19, 2.52]}, "height_over_the_clean_face's_outermost_heavy_atom_ang": -1.1, "binding_energy_eV": {"r²SCAN": 21.97, "HSE06": 21.96, "PBEsol": 21.64}, "shifts": [{"from": "the substrate's own line", "eV": {"r²SCAN": -0.14, "HSE06": -0.14, "PBEsol": -0.12}, "initial-state_part_in_r²SCAN_eV": -0.33, "final-state_part_in_r²SCAN_eV": 0.19}], "in_r²SCAN": {"bader_charge_without_and_with_the_hole_e": [2.59, 2.73], "correction_for_the_hole's_images_already_included_eV": 2.8}}, {"line": "O 1s", "atom": "O4", "which_is": "O bonded to 3 Hf", "atoms_like_it_with_itself": 4, "bond_lengths_ang": {"Hf": [1.95, 2.01, 2.19]}, "height_over_the_clean_face's_outermost_heavy_atom_ang": -1.7, "binding_energy_eV": {"r²SCAN": 536.33, "HSE06": 536.33, "PBEsol": 536.46}, "shifts": [{"from": "the substrate's own line", "eV": {"r²SCAN": 0.28, "HSE06": 0.28, "PBEsol": 0.28}, "initial-state_part_in_r²SCAN_eV": 0.07, "final-state_part_in_r²SCAN_eV": 0.21}], "in_r²SCAN": {"bader_charge_without_and_with_the_hole_e": [-1.27, -0.77], "correction_for_the_hole's_images_already_included_eV": 2.75}}, {"line": "O 1s", "atom": "O5", "which_is": "O bonded to 4 Hf", "atoms_like_it_with_itself": 4, "bond_lengths_ang": {"Hf": [2.06, 2.11, 2.38, 2.42]}, "height_over_the_clean_face's_outermost_heavy_atom_ang": -2.0, "binding_energy_eV": {"r²SCAN": 536.36, "HSE06": 536.37, "PBEsol": 536.48}, "shifts": [{"from": "the substrate's own line", "eV": {"r²SCAN": 0.31, "HSE06": 0.32, "PBEsol": 0.29}, "initial-state_part_in_r²SCAN_eV": 0.24, "final-state_part_in_r²SCAN_eV": 0.07}], "in_r²SCAN": {"bader_charge_without_and_with_the_hole_e": [-1.35, -0.82], "correction_for_the_hole's_images_already_included_eV": 2.73}}, {"line": "O 1s", "atom": "O6", "which_is": "O bonded to 4 Hf", "atoms_like_it_with_itself": 4, "bond_lengths_ang": {"Hf": [2.06, 2.07, 2.26, 2.52]}, "height_over_the_clean_face's_outermost_heavy_atom_ang": -2.6, "binding_energy_eV": {"r²SCAN": 536.13, "HSE06": 536.14, "PBEsol": 536.27}, "shifts": [{"from": "the substrate's own line", "eV": {"r²SCAN": 0.08, "HSE06": 0.09, "PBEsol": 0.08}, "initial-state_part_in_r²SCAN_eV": 0.03, "final-state_part_in_r²SCAN_eV": 0.05}], "in_r²SCAN": {"bader_charge_without_and_with_the_hole_e": [-1.33, -0.81], "correction_for_the_hole's_images_already_included_eV": 2.69}}], "agreement_of_the_functionals": {"shifts_whose_sign_they_agree_on": 4, "shifts_whose_sign_they_disagree_on": 0, "other_shifts_within_0.1_eV_of_zero_in_one_or_more": 2, "their_mean_span": "0.03 eV, or 9% of the shifts' mean size"}, "structure": {"about": "In Å, with z along the outward normal. The atoms with lines are numbered, and the slab's nearest atoms follow.", "cell_ang": [[10.179, 0.0, 0.0], [0.0, 10.368, 0.0], [0.0, 0.0, 20.0]], "atoms": ["O1 0.00 0.00 0.00", "Hf2 3.57 1.27 -0.63", "Hf3 6.27 -1.36 -0.83", "O4 4.83 -2.63 -1.40", "O5 2.75 -5.45 -1.73", "O6 7.54 -2.93 -2.33", "O 4.83 2.55 -1.40", "Hf 3.57 -3.92 -0.63", "O 2.33 2.53 0.26", "Hf 1.18 -1.36 -0.83", "O 5.09 0.00 0.00", "O 7.42 -2.65 0.26", "Hf 9.01 -1.78 -3.21", "O 2.75 -0.27 -1.73", "Hf 6.72 -4.39 -3.55", "Hf -1.52 1.27 -0.63", "O 7.84 -0.27 -1.73", "Hf 1.18 -6.55 -0.84", "Hf 3.92 -1.78 -3.21", "O 5.50 -0.57 -2.72", "O 2.46 2.25 -2.33", "Hf 8.66 -3.92 -0.63", "Hf 1.64 -4.39 -3.55", "Hf 3.92 3.40 -3.21", "O 0.42 -5.75 -2.72", "O 2.46 -2.93 -2.33", "O 9.92 -2.63 -1.40", "O 7.84 -5.45 -1.73", "O 7.88 -2.83 -4.95", "O 5.15 -3.14 -4.03"]}, "run_times": ["the ground state of a slab in VASP, in PBEsol and then r²SCAN and then HSE06, with its answer to a field (96 atoms): 2,165 s on 16 vCPUs (AMD EPYC).", "a core hole of a slab in VASP, in PBEsol and then r²SCAN and then HSE06, 8 runs (96 atoms): 913 to 1,725 s each on 16 vCPUs (AMD EPYC, Intel Xeon)."]}